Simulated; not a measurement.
{"formula": "Ba3(PSe4)(PO4)", "space_group": "P-1", "property": "effective masses", "method": {"name": "r²SCAN without spin–orbit coupling or phonons, as the bare bands' conductivity masses, averaged over each edge's carriers at 300 K", "program": "The DFT code and BoltzTraP2 26.3.1", "known_error": "In our tests against HSE06 with spin–orbit coupling, r²SCAN's mean masses were 8% off for the electrons of 12 semiconductors and 13% off for the holes of nine, which were mostly too light."}, "notes": ["A carrier's mass is the harmonic mean over directions.", "The distance to the next band is the least at one k-point, among the states within 0.1 eV of the edge.", "Values are capped at 50 mₑ. A heavier mass is only rough, and the interpolation's noise can make it far too light.", "Coordinates of k are in the reciprocal axes of the conventional cell.", "The remaining notes are on the crystal's structure and ground state.", "The gap in r²SCAN is typically 20 to 30% too narrow, by our tests."], "structure": {"cell": {"a": 6.839, "b": 7.162, "c": 12.752, "alpha": 82.31, "beta": 78.7, "gamma": 80.82}, "sites": [["Ba", "2i", 0.0406, 0.1849, 0.351], ["Ba", "2i", 0.2914, 0.729, 0.1129], ["Ba", "2i", 0.3534, 0.3171, 0.623], ["P", "2i", 0.1395, 0.6951, 0.3859], ["P", "2i", 0.3939, 0.8032, 0.8077], ["O", "2i", 0.0474, 0.1729, 0.5624], ["O", "2i", 0.0697, 0.5594, 0.321], ["O", "2i", 0.2542, 0.5946, 0.4745], ["O", "2i", 0.2799, 0.8202, 0.3055], ["Se", "2i", 0.1996, 0.0564, 0.8663], ["Se", "2i", 0.2461, 0.5466, 0.8578], ["Se", "2i", 0.3418, 0.2337, 0.1119], ["Se", "2i", 0.466, 0.837, 0.6306]], "relaxed_in": "r²SCAN", "starting_structure": "a calculated one from the Materials Project"}, "values": {"electron_mass_mₑ": 0.73, "electron_masses_by_direction_mₑ": {"at 12° from the normal to the ac plane": 0.4, "at 11° from c": 0.79, "at 10° from the normal to the bc plane": 2.5}, "electron_density_of_states_mass_mₑ": 0.93, "effective_density_of_conduction_states_at_300_K_per_cm3": 2.2e+19, "conduction_bottom_at": "zone-boundary point k = (0.5, 0, 0)", "distance_to_the_next_conduction_band_eV": 0.45, "hole_mass_mₑ": 0.98, "hole_masses_by_direction_mₑ": {"at 6° from the normal to the ac plane": 0.49, "along a": 0.97, "normal to the ab plane": "over 50"}, "hole_density_of_states_mass_mₑ": 1.6, "effective_density_of_valence_states_at_300_K_per_cm3": 5.3e+19, "valence_top_at": "zone-boundary point k = (0.5, 0, 0.5)", "distance_to_the_next_valence_band_eV": 0.2}, "ground_state": {"method": "r²SCAN", "program": "dft", "energy_above_hull_meV_per_atom": 0, "magnetic_order": "none"}, "notes_on_the_results": {"notes": ["The valence band comes within 0.02 eV of its top at the zone-boundary point k = (0.5, 0, 0) too.", "Holes, whose edge lies at the zone-boundary point k = (0.5, 0, 0.5): 0.49 mₑ at 6° from the normal to the ac plane, 0.97 along a and 270 normal to the ab plane, with a harmonic mean of 0.98. Their band comes within 0.02 eV of that edge at the zone-boundary point k = (0.5, 0, 0), where the gap counts as direct. Their density-of-states mass, with all bands and valleys, is 1.65 mₑ. At the edge's own wavevector, the next band lies 0.30 eV lower. Among the states within 0.1 eV of the edge, that vertical distance falls to about 0.20 eV."]}, "run_times": {"this_property": ["r²SCAN single point with band energies, 5 runs (26 atoms, 24 k-points): from 34 s (bands at 50 k-points) to 2.8 min (bands at 320 k-points) on 16 vCPUs, summing to 6.5 min.", "BoltzTraP2, band interpolation and Boltzmann transport (26 atoms, 5 bands, 506 irreducible k-points): 6 s on 4 vCPUs (AMD EPYC).", "Together these used 1.7 vCPU-hours."]}}